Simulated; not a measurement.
{"formula": "Mg3NiGa3", "space_group": "C2/m", "property": "plasma frequency and Fermi velocity", "method": {"name": "r²SCAN", "program": "The DFT code and BoltzTraP2 26.3.1", "known_error": "In our tests on 28 metals, its plasma frequencies missed the measured ones by 13% in the median and were mostly too high, most of all in the magnets Fe and FeSn, at 1.7 and 2.6 times the measured."}, "notes": ["BoltzTraP2 interpolated the bands from 5522 irreducible k-points. The sums over the Fermi surface are at 300 K, without spin–orbit coupling. The plasma frequency is Drude's, unscreened. All electrons are taken to have one mean free path λ, which isn't calculated. Correlations that make electrons heavier are left out."], "values": {"plasma_frequency_eV": 5.66, "rms_fermi_velocity_1e5_m_per_s": 8.05, "resistivity_times_mean_free_path_1e-16_ohm_m2": 13.1, "lowest_plasma_frequency_eV": 4.37, "highest_plasma_frequency_eV": 6.88, "resistivity_times_mean_free_path_along_best_axis_1e-16_ohm_m2": 9.56, "resistivity_times_mean_free_path_along_worst_axis_1e-16_ohm_m2": 19.6}, "structure": {"cell": {"a": 9.661, "b": 4.042, "c": 13.499, "beta": 108.68}, "sites": [["Mg", "4i", 0.0239, 0, 0.3846], ["Mg", "4i", 0.1029, 0, 0.9172], ["Mg", "4i", 0.2461, 0, 0.2394], ["Ni", "4i", 0.2606, 0, 0.6065], ["Ga", "4i", 0.353, 0, 0.4599], ["Ga", "4i", 0.3856, 0, 0.9215], ["Ga", "4i", 0.4654, 0, 0.7603]], "relaxed_in": "r²SCAN", "starting_structure": "a calculated one from the Alexandria database"}, "ground_state": {"method": "r²SCAN", "program": "dft", "energy_above_hull_meV_per_atom": 33, "magnetic_order": "none"}, "notes_on_the_results": {"notes": ["The plasma frequency is 6.88 eV along b, 5.44 at 5° from the normal to the ab plane and 4.37 at 5° from a, with a root mean square of 5.66. On their own k-mesh, these sums have 0.34 states per eV and atom at the Fermi level.", "The resistivity times λ is 9.56 × 10⁻¹⁶ Ω m² along b, 13.6 at 3° from the normal to the ab plane and 19.6 at 3° from a, with a harmonic mean of 13.1."]}, "run_times": {"this_property": ["r²SCAN single point with band energies, 13 runs (14 atoms, 200 k-points): from 13 s (bands at 82 k-points) to 58 s (bands at 1,380 k-points) on 16 vCPUs (AMD EPYC), summing to 8.1 min.", "BoltzTraP2, band interpolation and Boltzmann transport, 4 runs (14 atoms, 9 bands): from 7 s (82 irreducible k-points) to 25 s (1,796 irreducible k-points) on 4 vCPUs (AMD EPYC), summing to 53 s.", "BoltzTraP2, band interpolation and Boltzmann transport (14 atoms, 9 bands, 5,522 irreducible k-points): 1.7 min on 32 vCPUs (AMD EPYC).", "Together these used 3.1 vCPU-hours."]}}